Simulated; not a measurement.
{"formula": "C19H13BrO3S", "space_group": "P-1", "property": "orbital make-up of the electronic states", "method": {"name": "r²SCAN+rVV10, with Löwdin's projections of the states", "program": "our DFT code", "known_error": "In our tests on 61 crystals, our DFT code and VASP agreed within 0.05 eV on a centre and 1 point on a share nine times in ten, but another choice of orbitals often changes a share by 10 to 60% of itself, and typically moves a centre by 0.1 eV, or by 0.3 for an early metal's d and 0.7 for a metal's p."}, "notes": ["Our DFT code projects the states on free atoms' orbitals, made orthogonal by Löwdin's method, and our own script averages over energy, so counts and shares are approximate.", "A shell's centre is the mean energy of the middle 80% of its filled states, over all its element's atoms, and its marks are the means around their 10% and 90% points. Its count includes its share of the bonds, so a formally empty shell has one too.", "Energies are from the valence-band top, and states are counted down to −12 eV. A shell may have gaps between its marks, so its centre is a mean and needn't be a level. Weight in a distant band can pull a mark far out, and the centre too.", "The shares of the highest filled and the lowest empty state are means over any states that are degenerate with them. Those within 0.3 eV can differ, since a flatter band nearby can outweigh that state.", "The rest of the states lies in shells that aren't named, such as most elements' outer s, or in no orbital, as between the atoms.", "These states are calculated without spin–orbit coupling, which would split Br 4p.", "The remaining notes are on the crystal's structure and ground state.", "In a crystal of molecules, the gap in r²SCAN+rVV10 was typically 35 to 45% narrower than by G₀W₀ in our tests."], "caution": "Some of these results are doubtful; see the notes after them.", "values": {"filled_shells": {"C 2p": {"electrons_per_atom": 2.8, "centre_eV": -5.12, "lower_mark_eV": -9.7, "upper_mark_eV": -1.4}, "H 1s": {"electrons_per_atom": 0.7, "centre_eV": -6.02, "lower_mark_eV": -9.9, "upper_mark_eV": -3.6}, "O 2p": {"electrons_per_atom": 4.5, "centre_eV": -4.53, "lower_mark_eV": -8.2, "upper_mark_eV": -2.4}, "S 3p": {"electrons_per_atom": 1.6, "centre_eV": -7.77, "lower_mark_eV": -10.9, "upper_mark_eV": -5.3}, "Br 4p": {"electrons_per_atom": 5.1, "centre_eV": -2.85, "lower_mark_eV": -6.0, "upper_mark_eV": -1.4}}, "shares_within_0.3_eV_of_the_valence_band_top_percent": {"C 2p": 92, "Br 4p": 5, "H 1s": 2, "O 2p": 1, "the rest": 1}, "shares_within_0.3_eV_of_the_conduction_band_bottom_percent": {"C 2p": 84, "O 2p": 4, "S 3p": 3, "H 1s": 1, "the rest": 8}, "shares_of_the_highest_filled_state_percent": {"C 2p": 93, "Br 4p": 3, "H 1s": 2, "O 2p": 1, "the rest": 1}, "shares_of_the_lowest_empty_state_percent": {"C 2p": 93, "O 2p": 2, "H 1s": 1, "the rest": 4}}, "structure": {"cell": {"a": 7.837, "b": 7.852, "c": 12.946, "alpha": 107.21, "beta": 93.37, "gamma": 92.21}, "sites": [["C", "2i", 0.0043, 0.2269, 0.0968], ["C", "2i", 0.0361, 0.5503, 0.1474], ["C", "2i", 0.1038, 0.3859, 0.1386], ["C", "2i", 0.1342, 0.4453, 0.8879], ["C", "2i", 0.1366, 0.7962, 0.6019], ["C", "2i", 0.1515, 0.7976, 0.4949], ["C", "2i", 0.1659, 0.7671, 0.9373], ["C", "2i", 0.182, 0.6546, 0.6364], ["C", "2i", 0.2116, 0.6514, 0.4215], ["C", "2i", 0.2345, 0.6034, 0.9308], ["C", "2i", 0.2444, 0.5034, 0.5623], ["C", "2i", 0.258, 0.5001, 0.4516], ["C", "2i", 0.2943, 0.3592, 0.5999], ["C", "2i", 0.3205, 0.343, 0.3807], ["C", "2i", 0.3538, 0.2744, 0.267], ["C", "2i", 0.3572, 0.2105, 0.5317], ["C", "2i", 0.3667, 0.2081, 0.4242], ["C", "2i", 0.4174, 0.1081, 0.2518], ["C", "2i", 0.4837, 0.97, 0.1617], ["H", "2i", 0.0599, 0.1005, 0.0912], ["H", "2i", 0.1181, 0.6714, 0.1777], ["H", "2i", 0.1173, 0.9125, 0.4701], ["H", "2i", 0.1887, 0.319, 0.8842], ["H", "2i", 0.1715, 0.6556, 0.7196], ["H", "2i", 0.2277, 0.6557, 0.34], ["H", "2i", 0.2451, 0.8901, 0.9685], ["H", "2i", 0.2843, 0.3701, 0.6846], ["H", "2i", 0.3665, 0.5997, 0.9591], ["H", "2i", 0.3988, 0.1006, 0.5595], ["H", "2i", 0.3774, 0.0317, 0.8239], ["H", "2i", 0.4574, 0.9956, 0.085], ["H", "2i", 0.43, 0.8381, 0.159], ["O", "2i", 0.3826, 0.2518, 0.0654], ["O", "2i", 0.4027, 0.554, 0.1998], ["O", "2i", 0.4251, 0.068, 0.3469], ["S", "2i", 0.3267, 0.3737, 0.1635], ["Br", "2i", 0.0531, 1.0011, 0.702]], "relaxed_in": "r²SCAN+rVV10", "starting_structure": "a measured one from the Crystallography Open Database"}, "ground_state": {"method": "r²SCAN+rVV10", "program": "our DFT code", "energy_above_hull_meV_per_atom": 237, "magnetic_order": "none"}, "notes_on_the_results": {"notes": ["What a shell has below the lowest energy that is counted, as in the 2s bands of N, O and F, is left out, so its count can be short. That limit may run through a band here, so the marks and centres of S 3p may depend on it."]}, "run_times": {"this_property": ["Our DFT code, r²SCAN+rVV10 single point with density of states (74 atoms, 48 k-points, 280-point k-mesh for the density of states): 4.7 min on 16 vCPUs (Intel Xeon)."]}}